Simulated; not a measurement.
{"formula": "C8H8CoN4O2S2", "space_group": "P2_1/c", "property": "electric field gradients and quadrupole couplings", "method": {"name": "r²SCAN+rVV10", "program": "dft", "known_error": "In our tests on 74 crystals, none a known magnet or with a U, 83 quadrupole couplings lay typically 10% from the measured ones, but small ones can be far off, and in four salts with nearly degenerate d orbitals Fe's Mössbauer splittings were mostly 1.6 to 3 times too large."}, "notes": ["The gradients are for atoms at rest. Vzz is the tensor's principal value of largest size. A coupling is the size of eQVzz/h, for the isotope's tabulated quadrupole moment Q (Stone, IAEA, INDC(NDS)-0833, 2021). A site's number counts its element's sites in the structure's order.", "The gradients are those of the magnetic state, whose order, uneven filling of the orbitals or slight distortion can give a site a gradient or an asymmetry that the structure's symmetry forbids. Where it makes a site's atoms differ, the largest is given. An NQR line leaves out the hyperfine field of that order, which would split it.", "Our tests had no ²H, and no ¹⁴N in a molecule. Where water or a CH₃, NH₃ or NH₄ group turns, a measured coupling is an average, and can be far smaller.", "The remaining notes are on the crystal's structure and ground state.", "Without a U, the gap in r²SCAN+rVV10 of a compound with moments on an open d shell can be several times too narrow.", "r²SCAN+rVV10 can choose the wrong magnetic order, or give one to a crystal that really has none."], "values": {"sites": {"Co": {"Vzz_1e21_V_per_m2": -14.0, "asymmetry": 0.34, "Vzz_axis": "at 21° to its shortest bond (to N)", "isotope": "59Co", "quadrupole_coupling_size_MHz": 142, "highest_NQR_line_MHz": 30.1}, "C1": {"Vzz_1e21_V_per_m2": 1.46, "asymmetry": 0.26}, "C2": {"Vzz_1e21_V_per_m2": -2.78, "asymmetry": 0.25}, "C3": {"Vzz_1e21_V_per_m2": -2.72, "asymmetry": 0.11}, "C4": {"Vzz_1e21_V_per_m2": -3.11, "asymmetry": 0.09}, "O": {"Vzz_1e21_V_per_m2": 25.4, "asymmetry": 0.56, "isotope": "17O", "quadrupole_coupling_size_MHz": 15.7, "highest_NQR_line_MHz": 4.48}, "N1": {"Vzz_1e21_V_per_m2": 4.26, "asymmetry": 0.44, "isotope": "14N", "quadrupole_coupling_size_MHz": 2.11, "highest_NQR_line_MHz": 1.81}, "N2": {"Vzz_1e21_V_per_m2": -3.0, "asymmetry": 0.35, "isotope": "14N", "quadrupole_coupling_size_MHz": 1.48, "highest_NQR_line_MHz": 1.24}, "H1": {"Vzz_1e21_V_per_m2": 2.81, "asymmetry": 0.04, "isotope": "2H", "quadrupole_coupling_size_MHz": 0.194, "highest_NQR_line_MHz": 0.147}, "H2": {"Vzz_1e21_V_per_m2": 2.82, "asymmetry": 0.03, "isotope": "2H", "quadrupole_coupling_size_MHz": 0.195, "highest_NQR_line_MHz": 0.147}, "H3": {"Vzz_1e21_V_per_m2": 2.83, "asymmetry": 0.05, "isotope": "2H", "quadrupole_coupling_size_MHz": 0.196, "highest_NQR_line_MHz": 0.149}, "H4": {"Vzz_1e21_V_per_m2": 2.77, "asymmetry": 0.11, "isotope": "2H", "quadrupole_coupling_size_MHz": 0.191, "highest_NQR_line_MHz": 0.148}, "S": {"Vzz_1e21_V_per_m2": 21.0, "asymmetry": 0.23, "isotope": "33S", "quadrupole_coupling_size_MHz": 35.2, "highest_NQR_line_MHz": 17.8}}}, "structure": {"cell": {"a": 5.693, "b": 14.158, "c": 6.802, "beta": 96.58}, "sites": [["Co", "2a", 0, 0, 0], ["C", "4e", 0.2151, 0.1662, 0.4506], ["C", "4e", 0.366, 0.0813, 0.4741], ["C", "4e", 0.4094, 0.5821, 0.9277], ["C", "4e", 0.4809, 0.1091, 0.0147], ["O", "4e", 0.0665, 0.5066, 0.804], ["N", "4e", 0.2781, 0.5026, 0.8996], ["N", "4e", 0.2875, 0.0792, 0.9905], ["H", "4e", 0.05, 0.1527, 0.5128], ["H", "4e", 0.1694, 0.1834, 0.2946], ["H", "4e", 0.3068, 0.2257, 0.5257], ["H", "4e", 0.3288, 0.646, 0.865], ["S", "4e", 0.2509, 0.6507, 0.4529]], "relaxed_in": "r²SCAN+rVV10", "starting_structure": "a measured one from the Crystallography Open Database"}, "ground_state": {"method": "r²SCAN+rVV10", "program": "dft", "energy_above_hull_meV_per_atom": 371, "magnetic_order": "antiferromagnetic"}, "notes_on_the_results": {"notes": ["By Löwdin's projections, Co's d orbitals hold 7.28 electrons, and dxy + dx²−y² − (dxz + dyz)/2 − dz² is −0.32, with z along the axis of Vzz. These counts move charge from anions to cations, so they compare only between sites with like neighbours, and to about 0.03 electron. A positive imbalance makes Vzz more positive, but uneven p orbitals, which aren't counted, often outweigh it."]}, "run_times": {"this_property": ["r²SCAN+rVV10 single point with electric field gradients (100 atoms, 48 k-points, spin-polarised): 6.9 min on 16 vCPUs (AMD EPYC).", "r²SCAN+rVV10 single point (100 atoms, 48 k-points, spin-polarised): 9.5 min on 16 vCPUs (AMD EPYC).", "Together these used 4.4 vCPU-hours."]}}